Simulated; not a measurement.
{"formula": "TiCo4Zn3", "space_group": "I4/mmm", "property": "magnetic moments under pressure", "method": {"name": "r²SCAN, from cells of slightly less and more volume with the shape and atoms relaxed, at 0 K", "program": "dft", "known_error": "In our tests of r²SCAN on three strongly magnetic metals, the net moment's fall with pressure was within 12% of the measured one in two of them, but three times too small in YFe₂, and in 29 crystals whose d ln m/d ln V was 1 or more, another meta-GGA found no magnetic order in half, and typically differed by a factor of two in the rest."}, "notes": ["The remaining notes are on the crystal's structure and ground state.", "r²SCAN puts the magnetic metals Cr, Fe and Co too low in energy beside many of their compounds, so one that has been made can seem unstable, most of all where that element is among its competing phases.", "r²SCAN can give a metal moments that are too large, or that the real one lacks, and can choose the wrong order."], "caution": "The crystal's structure or ground state is in some doubt; see the notes after the results.", "values": {"log_moment_slope_with_log_volume": 2.13, "hydrostatic_bulk_modulus_GPa": 139}, "structure": {"cell": {"a": 4.116, "c": 11.433}, "sites": [["Ti", "2a", 0, 0, 0], ["Co", "8g", 0, 0.5, 0.1268], ["Zn", "2b", 0, 0, 0.5], ["Zn", "4e", 0, 0, 0.2518]], "relaxed_in": "r²SCAN", "starting_structure": "a calculated one from the Alexandria database"}, "ground_state": {"method": "r²SCAN", "program": "dft", "energy_above_hull_meV_per_atom": 82, "magnetic_order": "antiferromagnetic"}, "notes_on_the_results": {"notes": ["With 2% less and more volume (steps of 0.02 in ln V), and the shape and atoms relaxed, in the same magnetic order, the pressure changes by +2.91 and −2.65 GPa, which is a bulk modulus of 139 GPa. Each 1% of volume changes a by 0.34% and c by 0.33%.", "The integral of the spin density's size, which is 0.76 μB per atom, changes by −4.44% when squeezed and by +4.08% when stretched, so d ln m/d ln V is 2.13.", "The remaining notes are on the crystal's structure and ground state.", "In its magnetic order, a distortion strains the crystal by up to 2.1%, which is averaged out in the structure that is given."]}, "run_times": {"this_property": ["r²SCAN relaxation in a fixed cell, 6 runs (16 atoms, 560 k-points, spin-polarised): from 39 s (1 step) to 2.3 min (3 steps) on 16 vCPUs (Intel Xeon), summing to 8.4 min."]}}